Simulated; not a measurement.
{"formula": "Y2Ag3SnS6", "space_group": "C2/m", "property": "electric field gradients and quadrupole couplings", "method": {"name": "r²SCAN", "program": "dft", "known_error": "In our tests on 74 crystals, 83 quadrupole couplings of various elements lay typically 10% from the measured ones, and within 25% four times in five, though small ones can be far off."}, "notes": ["The gradients are for atoms at rest. Vzz is the tensor's principal value of largest size. A coupling is the size of eQVzz/h, for the isotope's tabulated quadrupole moment Q (Stone, IAEA, INDC(NDS)-0833, 2021). A site's number counts its element's sites in the structure's order.", "Spin–orbit coupling is left out, which can move the gradients at and beside Sn. In our tests it moved some heavy elements' by next to nothing, and Bi's in Bi₂Se₃ by over half."], "caution": "Some of these results are doubtful; see the notes after them.", "values": {"sites": {"Ag1": {"Vzz_1e21_V_per_m2": 2.25, "asymmetry": 0.32}, "Ag2": {"Vzz_1e21_V_per_m2": 4.9, "asymmetry": 0.09}, "Y": {"Vzz_1e21_V_per_m2": 2.58, "asymmetry": 0.01}, "Sn": {"Vzz_1e21_V_per_m2": 1.56, "asymmetry": 0.17}, "S1": {"Vzz_1e21_V_per_m2": 5.86, "asymmetry": 0.18, "Vzz_axis": "along its bonds to Ag and Sn", "isotope": "33S", "quadrupole_coupling_size_MHz": 9.83, "highest_NQR_line_MHz": 4.94}, "S2": {"Vzz_1e21_V_per_m2": -1.19, "asymmetry": 0.06, "Vzz_axis": "at 73° to its shortest bond (to Ag)", "isotope": "33S", "quadrupole_coupling_size_MHz": 1.99, "highest_NQR_line_MHz": 0.996}, "S3": {"Vzz_1e21_V_per_m2": -9.06, "asymmetry": 0.04, "Vzz_axis": "towards a neighbouring Y", "isotope": "33S", "quadrupole_coupling_size_MHz": 15.2, "highest_NQR_line_MHz": 7.61}}}, "structure": {"cell": {"a": 17.397, "b": 3.932, "c": 7.583, "beta": 100.49}, "sites": [["Ag", "2a", 0, 0, 0], ["Ag", "4i", 0.3237, 0, 0.6627], ["Y", "4i", 0.3349, 0, 0.1642], ["Sn", "2c", 0, 0, 0.5], ["S", "4i", 0.1596, 0, 0.5813], ["S", "4i", 0.1736, 0, 0.0879], ["S", "4i", 0.4973, 0, 0.2442]], "relaxed_in": "r²SCAN", "starting_structure": "a calculated one from the Alexandria database"}, "ground_state": {"method": "r²SCAN", "program": "dft", "energy_above_hull_meV_per_atom": 53, "magnetic_order": "none"}, "notes_on_the_results": {"notes": ["By Löwdin's projections, S1's p orbital along the axis of Vzz holds 1.52 electrons, and the two across it 1.67 each on average; S2's p orbital along the axis of Vzz holds 1.65 electrons, and the two across it 1.62 each on average; S3's p orbital along the axis of Vzz holds 1.73 electrons, and the two across it 1.52 each on average. These counts move charge from anions to cations, so they compare only between sites with like neighbours, and to about 0.03 electron. In our tests such counts followed large changes of a gradient, but not always those of about 10%.", "At Ag1, Ag2, Y and Sn, a coarser mesh of k-points may change the gradient by up to a quarter, or by 0.04 × 10²¹ V/m² where it is small.", "The remaining notes are on the crystal's structure and ground state.", "The ground state's Fermi level lies about 0.9 eV below a gap of about 0.9 eV, with 1 hole between them for every 12 atoms."]}, "run_times": {"this_property": ["r²SCAN single point with electric field gradients, 2 runs (12 atoms): 13 s (392 k-points) and 20 s (756 k-points) on 16 vCPUs (AMD EPYC).", "r²SCAN single point (12 atoms, 392 k-points): 18 s on 16 vCPUs (AMD EPYC).", "Together these used 14 vCPU-minutes."]}}